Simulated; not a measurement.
{"formula": "La2O2Te", "space_group": "I4/mmm", "property": "refractive index and optical absorption", "method": {"name": "r²SCAN by independent particles, moved to HSE06's gap, without excitons, local fields, phonons or spin–orbit coupling", "program": "dft", "known_error": "In our tests on 54 crystals with direct gaps over 1.2 eV, it missed the refractive index measured below the gap by 3% on average, while Abbe numbers were about a quarter too high, and absorption near the edge was often only half the measured."}, "notes": ["If p, d or f levels of Te form a band edge, spin–orbit coupling mixes them, which can shrink the spread between polarisations. r²SCAN misplaces the f levels of La, so the transitions from or to them are unreliable.", "The onsets share the error of HSE06's gap. In our tests on 150 semiconductors to which it gave 1 to 4 eV, HSE06 missed the measured gap by 0.3 eV on average, and was up to about 1 eV too narrow in ionic ones.", "The remaining notes are on the crystal's structure and ground state.", "The gap in r²SCAN is typically 20 to 30% too narrow, by our tests.", "With spin–orbit coupling a gap in r²SCAN is usually too narrow, so it needn't be nearer the real one than the gap without."], "caution": "Some of these results are doubtful; see the notes after them.", "structure": {"cell": {"a": 4.131, "c": 13.159}, "sites": [["La", "4e", 0, 0, 0.3409], ["O", "4d", 0, 0.5, 0.25], ["Te", "2a", 0, 0, 0]], "relaxed_in": "r²SCAN", "starting_structure": "a measured one from the Crystallography Open Database"}, "values": {"refractive_index_at_long_wavelengths": 2.44, "electronic_permittivity": 5.96, "refractive_index_at_589_nm": 2.6, "refractive_index_at_589_nm_by_polarisation": {"across c": 2.67, "along c": 2.47}, "birefringence_at_long_wavelengths": 0.139, "birefringence_at_589_nm": 0.206, "abbe_number": 10, "onset_of_direct_absorption_at_1_per_μm_eV": 3.06, "onset_above_band_gap_eV": 0.28, "onset_of_direct_absorption_at_10_per_μm_eV": 3.18, "direct_absorption_at_589_nm_per_μm": 0, "efficiency_of_an_ideal_solar_cell_0.5_μm_thick_by_direct_absorption_percent": 3.5}, "ground_state": {"method": "r²SCAN", "program": "dft", "energy_above_hull_meV_per_atom": 0, "magnetic_order": "none"}, "notes_on_the_results": {"notes": ["Every transition is moved up by 0.47 eV, which makes the least direct gap 3.06 eV, as in HSE06. The band gap in HSE06 is 2.78 eV, and without phonons nothing is absorbed between the two.", "The transition across r²SCAN's least direct gap, at Γ, is allowed: its Kane energy 2|p|²/m is 1.7 eV, as a mean over polarisations (2.5 across c and 0.00 along c). That is summed over the 2 transitions within about 0.03 eV of the lowest.", "Some polarisation reaches 1 per μm at 3.06 eV, and at 3.84 eV all of them do, a spread of 0.79 eV. By axis, it is first reached at 3.06 eV across c and 3.84 eV along c.", "Up to 10 eV, the mean ε₂, smoothed, has peaks of 3.2 at 3.5 eV, 11 at 5.1 eV and 8.3 at 6.8 eV.", "Sunlight (AM1.5G) offers 3.3 mA/cm² above the band gap of 2.78 eV, of which a film 500 nm thick on a mirror, with no reflection at its front, absorbs 1.5. With only the radiative loss of a perfect absorber with that gap, a film's efficiency would be 3.5%.", "Spin–orbit coupling, which is left out, narrows the least direct gap by 0.30 eV, and may move the onsets by as much. A solar cell's efficiency could be far from this one."]}, "run_times": {"this_property": ["HSE06 single point with band energies (5 atoms, 147 k-points, bands at 4 k-points): 50 s on 16 vCPUs (Intel Xeon).", "r²SCAN single point with independent-particle optics, 2 runs (5 atoms, 147 k-points): 6 s (1 k-point for the optics, 35 empty bands) and 29 s (46 empty bands) on 4 vCPUs.", "Together these used 16 vCPU-minutes."]}}